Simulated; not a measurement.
{"material": "amorphous Al₅₄Hf₄₆ oxynitride with 31% N", "nominal_atomic_percent": {"Al": 21.62, "Hf": 18.42, "N": 18.59, "O": 41.38}, "how_its_cells_were_made": "The learned potential PET-MAD-S 1.6 cooled 6 melts of about 100 atoms (starting temperature 4000 to 4400 K) at 89 to 98 K/ps, with its pressure corrected to DFT's, to 45% of their starting temperature, and then to 300 K in a few ps. VASP, in r²SCAN+rVV10 without spin, then relaxed each glass's atoms and volume at 0 K. Springs kept the hot anions from pairing. So fast a quench leaves more disorder than a real glass has, and the composition may really crystallise or unmix.", "cells": 6, "density": {"method": "The volume that VASP's r²SCAN+rVV10 gave after the learned potential's quench.", "known_error": "It was 4% from the measured density (root mean square) in 45 oxide glasses and dense films.", "g_per_cm3": 6.67}, "thermal_conductivity": {"method": "Calculated by the harmonic theory of Allen and Feldman, in r²SCAN+rVV10 without spin, by our plane-wave PAW DFT code. That relaxed each cell's atoms again at its volume, to 0.003 eV/Å, and found its force constants by perturbation theory, at 500 eV and Γ. They were interpolated to 4×4×4 wavevectors, with the long-ranged forces of the Born charges. A mode's diffusivity sums its couplings to the others by the heat flux, and we gave that sum's delta function a Gaussian's standard deviation of 1.3 to 1.4 meV, which is four spacings of the lower half of the modes. The modes have Bose–Einstein statistics, and the structure is frozen at every temperature. Anharmonicity, the long free paths of sound waves, any electrons' heat and a film's interfaces are left out.", "known_error": "It usually reads low, and it failed its check on films. For about 55 bulk oxide glasses at room temperature, it gave a median 0.8 of the measured value, and 0.65 to 1.1 for eight in ten. About a quarter of those were measured as diffusivities, which we multiplied by our own heat capacities. For 19 oxide and nitride films the median was 0.8 too, but that range was 0.5 to 1.6, and it predicted the changes between one laboratory's films no better than assuming none. In–Zn and In–Ga–Zn oxides read 0.45 to 0.75, and no oxide of Hf or Zr could be checked. Other temperatures are nearly unchecked, and the cold values can be much lower still, as Si₃N₄'s was at 100 K.", "numerical_tests": "In tests on three to fourteen oxide cells each, other k-points, a higher cutoff or HSE06 moved the value at 300 K by under 2%. Twice the atoms moved Al₂O₃'s by 2%, and SiO₂'s by −1 ± 8%. VASP's force constants, with our own sum, agreed within 3% in two cells.", "at_300_k_w_per_m_k": 0.827, "its_standard_error_over_the_cells": 0.02, "by_cell_at_300_k_w_per_m_k": {"1": 0.756, "2": 0.858, "3": 0.845, "4": 0.819, "5": 0.841, "6": 0.841}, "thermal_diffusivity_at_300_k_mm2_per_s": 0.342, "by_temperature_w_per_m_k": {"100 K": 0.346, "150 K": 0.512, "200 K": 0.646, "250 K": 0.749, "300 K": 0.827, "400 K": 0.928, "500 K": 0.986, "600 K": 1.02}}, "minimum_thermal_conductivity": {"method": "Cahill and Pohl's formula, for comparison, with the speeds of sound from Voigt's averages of VASP's r²SCAN+rVV10 elastic constants. For those a learned potential proposed how the ions follow a strain.", "known_error": "For about 75 oxides and nitrides, the value at 300 K was a median 1.0 times the measured one, and 0.7 to 1.6 for eight in ten. Such cells' Young's moduli average about a fifth under the measured ones, so the speeds are probably a tenth low.", "longitudinal_and_transverse_speeds_km_per_s": [5.66, 3.08], "at_300_k_w_per_m_k": 1.1, "at_high_temperature_w_per_m_k": 1.3}, "thermodynamics": {"method": "Our harmonic sums over the same r²SCAN+rVV10 modes of our DFT code, at constant volume.", "known_error": "They weren't checked against measurements. They leave out anharmonicity, expansion, the glass transition and the configurational entropy.", "heat_capacity_j_per_g_k": {"100 K": 0.132, "150 K": 0.207, "200 K": 0.271, "250 K": 0.323, "300 K": 0.362, "400 K": 0.416, "500 K": 0.447, "600 K": 0.467}, "vibrational_entropy_at_300_k_j_per_k_and_mole_of_atoms": 16.8, "zero_point_energy_mev_per_atom": 79.8}, "vibrations": {"method": "Our sums over the same harmonic r²SCAN+rVV10 modes and Allen–Feldman diffusivities of our DFT code, with the cells pooled. A participation ratio is 1 where all atoms share a mode's energy equally.", "known_error": "They weren't checked against measurements. In four cells of various glasses, VASP's wavenumbers agreed within about 5 cm⁻¹ (root mean square). So small a cell describes the lowest band poorly, and overstates a localised mode's participation ratio.", "columns": ["per cent of the modes", "their mean diffusivity in mm²/s", "per cent of the conductivity at 300 K", "their mean participation ratio at Γ", "per cent of the infrared intensity at Γ, by the Born charges of every cell"], "by_wavenumber_per_cm": {"0 to 100": [7.2, 0.558, 16.6, 0.16, 0.9], "100 to 200": [14.6, 0.33, 19.4, 0.24, 3.5], "200 to 300": [13.5, 0.335, 16.8, 0.39, 8.4], "300 to 400": [13.7, 0.356, 16.3, 0.39, 15.2], "400 to 500": [12.5, 0.329, 11.9, 0.37, 16.1], "500 to 600": [11.6, 0.285, 8.1, 0.32, 19.4], "600 to 700": [10.4, 0.268, 5.5, 0.29, 17.3], "700 to 800": [8.2, 0.253, 3.3, 0.24, 11.0], "800 to 900": [6.2, 0.23, 1.8, 0.15, 6.1], "900 to 1000": [2.0, 0.118, 0.2, 0.06, 2.1], "1000 to 1100": [0.1, 0.006, 0.0, 0.01, 0.1]}}, "dielectric_response": {"method": "Perturbation theory in r²SCAN+rVV10 by our DFT code, on a shifted 2×2×2 mesh, with the ions' part from the harmonic modes at Γ. One soft mode can dominate that part in a cell, so these are medians over every cell.", "known_error": "These weren't themselves checked against measurements. In 356 oxide cells both constants were a median 2% above those of a method in VASP, whose static constant erred by about 25% against measured oxides. That one was 1.6 to 1.8 times too high for five of nine films with much La or Zr, and only 0.4 to 0.6 of the four highest measured constants, those of Nb₂O₅, SrTa₂O₆, LaLuO₃ and a bismuth borate.", "electronic_dielectric_constant": 4.32, "static_dielectric_constant": 15.1, "mean_born_charges_e": {"Al": 2.86, "Hf": 4.62, "N": -2.77, "O": -2.3}}, "run_times": ["r²SCAN+rVV10 relaxation, perturbation theory with a field and Allen–Feldman sums in our DFT code, 6 runs (100 to 102 atoms): 542 to 760 s each on 16 vCPUs (AMD EPYC)."]}